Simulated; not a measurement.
{"formula": "NiPd2Cu", "space_group": "Fm-3m", "property": "plasma frequency and Fermi velocity", "method": {"name": "r²SCAN", "program": "The DFT code and BoltzTraP2 26.3.1", "known_error": "In our tests on 28 metals, its plasma frequencies missed the measured ones by 13% in the median and were mostly too high, most of all in the magnets Fe and FeSn, at 1.7 and 2.6 times the measured."}, "notes": ["BoltzTraP2 interpolated the bands from 816 irreducible k-points. The sums over the Fermi surface are at 300 K, without spin–orbit coupling. The plasma frequency is Drude's, unscreened. All electrons are taken to have one mean free path λ, which isn't calculated. Correlations that make electrons heavier are left out.", "These are the figures of the magnetic order that is given, and can change much with that order.", "The remaining notes are on the crystal's structure and ground state.", "r²SCAN can give a metal moments that are too large, or that the real one lacks, and can choose the wrong order."], "structure": {"cell": {"a": 5.94}, "sites": [["Ni", "4a", 0, 0, 0], ["Pd", "8c", 0.25, 0.25, 0.25], ["Cu", "4b", 0.5, 0.5, 0.5]], "relaxed_in": "r²SCAN", "starting_structure": "a calculated one from the Alexandria database"}, "values": {"plasma_frequency_eV": 5.44, "rms_fermi_velocity_1e5_m_per_s": 3.92, "resistivity_times_mean_free_path_1e-16_ohm_m2": 9.43, "spin_polarisation_of_current_percent": 45}, "ground_state": {"method": "r²SCAN", "program": "dft", "energy_above_hull_meV_per_atom": 45, "magnetic_order": "ferromagnetic"}, "notes_on_the_results": {"notes": ["The mean plasma frequency is 4.64 eV for the majority spin and 2.85 eV for the minority spin, which add in squares. In these sums the two spins have 0.10 and 0.86 states per eV and atom, with root-mean-square velocities of 10.5 and 2.17 × 10⁵ m/s. With one relaxation time, the current's spin polarisation is 45%, in favour of the majority spin."]}, "run_times": {"this_property": ["r²SCAN single point with band energies, 6 runs (4 atoms, 16×16×16 k-mesh, spin-polarised): from 18 s (bands at 145 k-points) to 48 s (bands at 328 k-points) on 4 vCPUs (Intel Xeon), summing to 3.2 min.", "r²SCAN single point with band energies (4 atoms, 16×16×16 k-mesh, bands at 816 k-points, spin-polarised): 11 s on 16 vCPUs (Intel Xeon).", "BoltzTraP2, band interpolation and Boltzmann transport, 4 runs (4 atoms): from 17 s (8 bands, 328 irreducible k-points) to 37 s (8 bands, 816 irreducible k-points) on 4 vCPUs (AMD EPYC), summing to 92 s.", "Together these used 22 vCPU-minutes."]}}